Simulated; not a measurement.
{"material": "monolayer h-BN on 1T-TaS₂", "family": "monolayer boron nitride on conductors", "design": {"channel": "h-BN", "contact": "1T-TaS2", "face": null}, "system": "monolayer h-BN on 1T-TaS₂", "channel": "h-BN", "contact": "1T-TaS₂", "contact_structure": "1T", "contact_face": "(0001)", "method": "One unstrained sheet on a slab of the contact, relaxed in r²SCAN+rVV10 by our DFT code, with 0.1 eV of Gaussian smearing, from a structure that the learned potential PET-MAD had chosen and relaxed. The Fermi level and the electrostatic potential are from r²SCAN+rVV10 single points in our DFT code. The work of separation is from r²SCAN+rVV10 single points on the whole and its two parts, in our DFT code. The free sheet's HSE06 band edges, from our DFT code, with corrections for spin–orbit coupling and the k-mesh from r²SCAN+rVV10 in VASP 6.6.1 (our patched build), are placed by the electrostatic potential at the sheet's innermost atoms. The values are the cells' weighted mean. The contact's top face has distorted and its underside hasn't, so the change in the vacuum level is counted from that top face, with the sheet removed and the contact's atoms left in place. That face's work function is from a single point on each bare slab, in r²SCAN+rVV10 in our DFT code, and wasn't checked against experiment.", "check_against_measurements": {"summary": "Against published spectra on nine clean conductors (graphite, and faces of Cu, Ni, Pt, Ir, Rh and Ru, such as those of Fernandez et al.), the hole barriers were all too low, by 0.49 eV on average. The change from one contact to another was 0.40 eV off (root mean square), against 0.93 for predicting no change, or 0.39 against 0.52 without Ni. Rh counts at the upper of its two bands, and Ru at an upper band that was read by eye from a figure of Brugger et al. (2008). With the value that they state, the change is 1.14 eV off, against 1.44. A tenth measured contact gave no result. The other properties, the metallic compounds and the layered conductors but graphite weren't compared. These figures are from single relaxations, with no second start close to the contact.", "properties": {"hole barrier": {"bar": "missed, with an error in a change of 1.14 eV if Ru counts at its source's own value, against a bar of 0.40 and 1.44 for predicting no change, though the least resolved change rests on the 0.40 eV that its upper band gives", "least_change_taken_as_resolved": "0.4 eV"}}}, "known_limit": "A grown sheet's large moiré, with its tightly and loosely bound regions, isn't represented. Free h-BN's calculated conduction edge lies at Γ and near the vacuum level, so it is probably a diffuse state outside the sheet, which a contact would move. It was shifted rigidly all the same. The barrier to the sheet's own band at K is about 0.5 eV higher. The relaxation finds one minimum, from a learned potential's choice, though the sheet may have both a close one and a distant one.", "limits": "This is an ideal, clean and static contact to an undoped sheet, unlike a metal that is evaporated straight onto one. The free sheet's edges are moved rigidly, which leaves out the contact's screening of the gap and the mixing of their states. Barriers read from transistors can be far lower. Only pure Fe, Co and Ni have spin, and no charge density wave is looked for, though a contact's free top layer can relax into one. The sheet can shift one thin slab's work function by up to about 0.3 eV.", "definitions": "The electron barrier is the sheet's conduction edge less the Fermi level, and the hole barrier the Fermi level less its valence edge. The spacing is between the two facing planes of atoms. The work of separation parts the two without letting either relax.", "free_sheet": {"structure": "honeycomb", "lattice_A": [2.499, 2.499], "ionisation_energy_eV": 6.576, "electron_affinity_eV": 0.955}, "values": {"electron_barrier_eV": 4.132, "hole_barrier_eV": 1.489, "work_function_of_slab_underside_eV": 5.191, "work_function_of_bare_top_face_eV": 5.291, "vacuum_level_change_on_adding_sheet_eV": -0.16, "rigid_work_of_separation_J_per_m2": 0.28, "spacing_between_outer_planes_A": 3.34}, "cells": [{"contact_thickness": "2 layers", "contact_strains": [0.0121, 0.0121], "area_A2": 70.33, "weight": 0.593, "values": {"electron_barrier_eV": 4.209, "hole_barrier_eV": 1.412, "work_function_of_slab_underside_eV": 5.192, "work_function_of_bare_top_face_eV": 5.363, "vacuum_level_change_on_adding_sheet_eV": -0.156, "rigid_work_of_separation_J_per_m2": 0.275, "spacing_between_outer_planes_A": 3.338}, "largest_force_eV_per_A": 0.018, "structure_from_learned_potential": {"cell_A": [[-2.499, 8.658, 0.0], [-6.249, -6.494, 0.0], [0.0, 0.0, 26.536]], "symbols": ["B", "N", "B", "N", "B", "N", "B", "N", "B", "N", "B", "N", "B", "N", "B", "N", "B", "N", "B", "N", "B", "N", "B", "N", "B", "N", "S", "S", "S", "S", "S", "S", "S", "Ta", "Ta", "Ta", "Ta", "Ta", "Ta", "Ta", "S", "S", "S", "S", "S", "S", "S", "S", "S", "S", "S", "S", "S", "S", "Ta", "Ta", "Ta", "Ta", "Ta", "Ta", "Ta", "S", "S", "S", "S", "S", "S", "S"], "positions_A": [[-11.171, -3.638, 19.471], [-11.17, -2.195, 19.474], [-12.419, -1.474, 19.487], [-12.419, -0.03, 19.486], [-13.669, 0.691, 19.48], [-13.67, 2.135, 19.483], [-9.92, -1.472, 19.469], [-9.92, -0.029, 19.496], [-11.169, 0.692, 19.486], [-11.169, 2.135, 19.498], [-12.42, 2.856, 19.476], [-12.42, 4.299, 19.471], [-8.671, 0.692, 19.507], [-8.67, 2.134, 19.536], [-9.919, 2.856, 19.508], [-9.919, 4.299, 19.506], [-11.169, 5.02, 19.473], [-11.17, 6.464, 19.473], [-6.172, 0.691, 19.49], [-6.172, 2.134, 19.5], [-7.421, 2.855, 19.515], [-7.42, 4.298, 19.523], [-8.67, 5.019, 19.502], [-8.671, 6.463, 19.492], [-9.92, 7.185, 19.482], [-9.921, 8.628, 19.506], [-0.034, 0.026, 16.169], [-1.937, 2.711, 16.186], [-3.464, -0.392, 16.208], [-4.85, -3.459, 16.302], [-3.89, 5.62, 16.115], [-5.298, 2.54, 16.163], [-6.733, -0.654, 16.212], [-2.005, 0.702, 14.673], [-3.538, 3.728, 14.715], [-5.22, 0.611, 14.712], [-6.528, -2.673, 14.68], [-3.427, -2.403, 14.679], [-7.149, 3.344, 14.686], [-2.068, 6.825, 14.715], [-1.619, -1.188, 13.29], [-3.582, 1.725, 13.198], [-5.018, -1.405, 13.194], [-6.487, -4.592, 13.218], [-5.479, 4.411, 13.213], [-6.916, 1.414, 13.113], [-2.063, 4.82, 13.197], [0.0, 0.0, 9.988], [-1.964, 2.783, 9.988], [-3.392, -0.309, 9.988], [-4.82, -3.402, 9.988], [-3.928, 5.566, 9.988], [-5.356, 2.474, 9.988], [-6.784, -0.618, 9.988], [-1.785, 0.825, 8.498], [-3.749, 3.608, 8.498], [-5.177, 0.515, 8.498], [-6.606, -2.577, 8.498], [-3.214, -2.268, 8.498], [-7.141, 3.298, 8.498], [-2.321, 6.7, 8.498], [-1.607, -1.134, 7.0], [-3.571, 1.649, 7.0], [-4.999, -1.443, 7.0], [-6.427, -4.535, 7.0], [-5.534, 4.432, 7.0], [-6.963, 1.34, 7.0], [-2.142, 4.741, 7.0]]}, "structure_after_dft": {"cell_A": [[-2.499, 8.658, 0.0], [-6.249, -6.494, 0.0], [0.0, 0.0, 26.536]], "symbols": ["B", "N", "B", "N", "B", "N", "B", "N", "B", "N", "B", "N", "B", "N", "B", "N", "B", "N", "B", "N", "B", "N", "B", "N", "B", "N", "S", "S", "S", "S", "S", "S", "S", "Ta", "Ta", "Ta", "Ta", "Ta", "Ta", "Ta", "S", "S", "S", "S", "S", "S", "S", "S", "S", "S", "S", "S", "S", "S", "Ta", "Ta", "Ta", "Ta", "Ta", "Ta", "Ta", "S", "S", "S", "S", "S", "S", "S"], "positions_A": [[-11.163, -3.642, 19.421], [-11.163, -2.199, 19.414], [-12.412, -1.477, 19.434], [-12.412, -0.034, 19.42], [-13.662, 0.688, 19.419], [-13.662, 2.131, 19.42], [-9.913, -1.476, 19.413], [-9.912, -0.033, 19.443], [-11.162, 0.688, 19.433], [-11.162, 2.131, 19.444], [-12.412, 2.852, 19.422], [-12.412, 4.295, 19.412], [-8.663, 0.688, 19.466], [-8.663, 2.13, 19.5], [-9.912, 2.852, 19.467], [-9.912, 4.295, 19.454], [-11.162, 5.016, 19.418], [-11.162, 6.46, 19.408], [-6.164, 0.688, 19.442], [-6.164, 2.13, 19.455], [-7.413, 2.852, 19.479], [-7.413, 4.294, 19.474], [-8.662, 5.016, 19.451], [-8.663, 6.459, 19.426], [-9.912, 7.182, 19.425], [-9.913, 8.625, 19.452], [-0.044, 0.001, 16.088], [-1.952, 2.705, 16.091], [-3.472, -0.402, 16.134], [-4.88, -3.476, 16.191], [-3.917, 5.603, 16.011], [-5.309, 2.508, 16.063], [-6.759, -0.659, 16.127], [-2.015, 0.659, 14.586], [-3.538, 3.745, 14.618], [-5.228, 0.577, 14.613], [-6.579, -2.667, 14.581], [-3.476, -2.405, 14.586], [-7.15, 3.28, 14.6], [-2.073, 6.808, 14.614], [-1.631, -1.197, 13.189], [-3.598, 1.696, 13.109], [-5.038, -1.436, 13.072], [-6.486, -4.598, 13.135], [-5.506, 4.405, 13.114], [-6.916, 1.388, 13.006], [-2.079, 4.804, 13.064], [0.0, 0.0, 10.161], [-1.964, 2.783, 10.161], [-3.392, -0.309, 10.161], [-4.82, -3.402, 10.161], [-3.928, 5.566, 10.161], [-5.356, 2.474, 10.161], [-6.784, -0.618, 10.161], [-1.785, 0.825, 8.662], [-3.749, 3.608, 8.662], [-5.177, 0.515, 8.662], [-6.606, -2.577, 8.662], [-3.214, -2.268, 8.662], [-7.141, 3.298, 8.662], [-2.321, 6.7, 8.662], [-1.607, -1.134, 7.159], [-3.571, 1.649, 7.159], [-4.999, -1.443, 7.159], [-6.427, -4.535, 7.159], [-5.534, 4.432, 7.159], [-6.963, 1.34, 7.159], [-2.142, 4.741, 7.159]]}}, {"contact_thickness": "2 layers", "contact_strains": [-0.0176, -0.0176], "area_A2": 37.87, "weight": 0.407, "values": {"electron_barrier_eV": 4.019, "hole_barrier_eV": 1.602, "work_function_of_slab_underside_eV": 5.189, "work_function_of_bare_top_face_eV": 5.186, "vacuum_level_change_on_adding_sheet_eV": -0.167, "rigid_work_of_separation_J_per_m2": 0.286, "spacing_between_outer_planes_A": 3.343}, "largest_force_eV_per_A": 0.008, "structure_from_learned_potential": {"cell_A": [[-1.25, 6.494, 0.0], [-4.999, -4.329, 0.0], [0.0, 0.0, 26.655]], "symbols": ["B", "N", "B", "N", "B", "N", "B", "N", "B", "N", "B", "N", "B", "N", "S", "S", "S", "S", "Ta", "Ta", "Ta", "Ta", "S", "S", "S", "S", "S", "S", "S", "S", "Ta", "Ta", "Ta", "Ta", "S", "S", "S", "S"], "positions_A": [[-7.529, 1.087, 19.626], [-7.529, 2.53, 19.624], [-8.778, 3.251, 19.617], [-8.778, 4.695, 19.621], [-6.278, 3.252, 19.619], [-6.278, 4.694, 19.634], [-7.528, 5.416, 19.617], [-7.529, 6.86, 19.621], [-3.779, 3.252, 19.627], [-3.779, 4.695, 19.655], [-5.029, 5.416, 19.635], [-5.03, 6.858, 19.632], [-6.279, 7.58, 19.616], [-6.278, 9.024, 19.624], [-0.634, 3.265, 16.333], [-3.133, 1.101, 16.332], [-0.009, 0.017, 16.333], [-2.508, -2.148, 16.334], [-1.26, 1.46, 14.789], [-3.76, -0.704, 14.79], [-1.886, 4.708, 14.788], [-4.388, 2.542, 14.788], [-4.381, -2.509, 13.248], [-1.882, -0.345, 13.249], [-5.006, 0.736, 13.248], [-2.507, 2.902, 13.249], [-0.625, 3.247, 10.089], [-3.124, 1.082, 10.089], [0.0, 0.0, 10.089], [-2.499, -2.165, 10.089], [-1.25, 1.443, 8.55], [-3.749, -0.722, 8.55], [-1.875, 4.69, 8.55], [-4.374, 2.525, 8.55], [-4.374, -2.525, 7.0], [-1.875, -0.361, 7.0], [-4.999, 0.722, 7.0], [-2.499, 2.886, 7.0]]}, "structure_after_dft": {"cell_A": [[-1.25, 6.494, 0.0], [-4.999, -4.329, 0.0], [0.0, 0.0, 26.655]], "symbols": ["B", "N", "B", "N", "B", "N", "B", "N", "B", "N", "B", "N", "B", "N", "S", "S", "S", "S", "Ta", "Ta", "Ta", "Ta", "S", "S", "S", "S", "S", "S", "S", "S", "Ta", "Ta", "Ta", "Ta", "S", "S", "S", "S"], "positions_A": [[-7.527, 1.088, 19.594], [-7.528, 2.531, 19.588], [-8.777, 3.252, 19.587], [-8.777, 4.696, 19.584], [-6.277, 3.252, 19.588], [-6.277, 4.695, 19.599], [-7.527, 5.417, 19.586], [-7.527, 6.86, 19.584], [-3.778, 3.253, 19.595], [-3.778, 4.696, 19.619], [-5.027, 5.417, 19.605], [-5.028, 6.86, 19.598], [-6.277, 7.582, 19.585], [-6.277, 9.025, 19.588], [-0.63, 3.258, 16.251], [-3.128, 1.092, 16.25], [-0.003, 0.008, 16.251], [-2.503, -2.157, 16.249], [-1.253, 1.452, 14.706], [-3.753, -0.713, 14.706], [-1.879, 4.7, 14.704], [-4.377, 2.534, 14.704], [-4.378, -2.516, 13.163], [-1.879, -0.351, 13.163], [-5.002, 0.73, 13.162], [-2.502, 2.895, 13.162], [-0.625, 3.247, 10.217], [-3.124, 1.082, 10.217], [0.0, 0.0, 10.217], [-2.499, -2.165, 10.217], [-1.25, 1.443, 8.675], [-3.749, -0.722, 8.675], [-1.875, 4.69, 8.675], [-4.374, 2.525, 8.675], [-4.374, -2.525, 7.13], [-1.875, -0.361, 7.13], [-4.999, 0.722, 7.13], [-2.499, 2.886, 7.13]]}}], "notes_on_the_results": {"notes": ["in the first cell, the contact's top layer has distorted, by up to 0.29 Å, as in a charge density wave that fits this cell or by the sheet's pull, while the slab's bottom was held flat, so the barriers include any change that this makes in the contact"]}, "run_times": ["starting structure from the learned potential PET-MAD, 2 runs (38 to 68 atoms): 23 to 66 s each on 16 vCPUs (AMD EPYC).", "r²SCAN+rVV10 relaxation in our DFT code, 2 runs (38 to 68 atoms): 107 to 439 s each on 16 vCPUs (AMD EPYC, Intel Xeon).", "r²SCAN+rVV10 single point in our DFT code (68 atoms): 52 s on 60 vCPUs (AMD EPYC).", "r²SCAN+rVV10 single points on the whole and its two parts in our DFT code, 2 runs (38 to 68 atoms): 98 to 108 s each on 16 vCPUs (AMD EPYC, Intel Xeon).", "r²SCAN+rVV10 single point in our DFT code (38 atoms): 41 s on 16 vCPUs (AMD EPYC).", "single point in r²SCAN+rVV10, in our DFT code, 2 runs (24 to 42 atoms): 90 to 93 s each on 8 vCPUs (AMD EPYC, Intel Xeon)."]}